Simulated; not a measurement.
{"formula": "DyH2Br", "space_group": "R-3m", "property": "Bader charges", "method": {"name": "r²SCAN+rVV10, with Bader's analysis of the density", "program": "our DFT code", "known_error": "In our tests on ten compounds of lanthanides with 4f in the core, our DFT code's charge on the lanthanide was 0.03 to 0.08 e higher than VASP's, and no other element's differed by more."}, "notes": ["A Bader charge is not an oxidation state: in a salt it's usually smaller, and in an alloy it also counts how the atoms share the space.", "Our own script averages the atoms' charges, and gives any maximum of the density on a bond between two like atoms of a non-metal or metalloid to those atoms.", "The remaining notes are on the crystal's structure and ground state.", "Dy is calculated as trivalent, with its 4f electrons held in the core, so their moment and levels are left out. Its PAW file is pslibrary's, regenerated with an added f projector that was set by agreement with VASP.", "The gap in r²SCAN+rVV10 is typically 20 to 30% too narrow, by our tests."], "structure": {"cell": {"a": 3.729, "c": 30.749}, "sites": [["Dy", "6c", 0, 0, 0.1149], ["H", "6c", 0, 0, 0.1866], ["H", "6c", 0, 0, 0.4546], ["Br", "6c", 0, 0, 0.2813]], "relaxed_in": "r²SCAN+rVV10", "starting_structure": "a calculated one, made by putting other elements into a structure from the Materials Project or the Crystallography Open Database and relaxing it with the learned potential PET-OMat"}, "values": {"mean_charges_e": {"Dy": 1.91, "H": -0.63, "Br": -0.65}, "mean_basin_volumes_Å3": {"Dy": 14.6, "H": 7.5, "Br": 32.0}}, "ground_state": {"method": "r²SCAN+rVV10", "program": "our DFT code", "energy_above_hull_meV_per_atom": 0, "magnetic_order_without_4f_moments": "none"}, "run_times": {"this_property": ["Our DFT code, r²SCAN+rVV10 single point with Bader charges (8 atoms, 432 k-points): 16 s on 4 vCPUs (Intel Xeon)."]}}